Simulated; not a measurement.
{"material": "amorphous Zn₀.₉Hf₀.₁O₀.₈N₀.₂ on Ge", "family": "amorphous insulators on silicon, germanium and other cubic channels", "design": {"channel": "Ge", "host": "Zn", "guest": "Hf", "share": 0.1, "nitrogen": 0.2}, "what": "one cell of amorphous Zn₀.₉Hf₀.₁O₀.₈N₀.₂", "formula": "Hf7Zn63N14O56", "method": "Quenched from the melt with the learned potential PET-MAD, which also gave the vibrations, and relaxed with its cell in r²SCAN (our DFT code). The gap with vibrations is from one snapshot, so its difference from the gap at rest is noisy. A gap is at Γ. It passes over one filled level for every 20 anions, and up to as many empty ones that are spread over fewer than ten atoms. The optical permittivity is from r²SCAN in VASP.", "check_against_measurements": {"summary": "This method failed its check, against internal photoemission from one group on 12 channels and photoemission from seven groups on silicon. Between channels, a change in the insulator's conduction edge over the channel's valence edge was 0.68 eV off (root mean square), where 0.5 was allowed and predicting no change gives 0.70. A change of insulator was 0.69 eV off for electrons, against 0.64, and 0.87 for holes, against 0.92. Without silica, both were about twice as far off as predicting no change. Against internal photoemission, the conduction edges of insulators other than silica lay 0.5 eV too low on silicon, on average, and 0.5 eV too high on germanium. Barriers for holes were 0.7 eV too high on average, and Al₂O₃'s and HfO₂'s on silicon 0.9 to 2.3 eV too high. Nine of the alloy channels weren't compared, SiGe among them. The channel's gap, which the barrier for electrons subtracts, is unchecked, as are the density, the permittivity and the bonds.", "properties": {}}, "caveats": ["By our own rule, a cell is partly crystallised if its cations' strongest Bragg peak is over half a perfect crystal's. Glassy ones have 0.15 to 0.4 of it, and some lie between.", "The hybrid's gaps of these glasses can miss those of real films by about 2 eV either way. Silica's is 9.9 eV against a measured 8.9 (Afanas'ev and Stesmans, 2000)."], "quench_ps": 15.9, "partly_crystallised": false, "density_g_cm3": 5.886, "optical_permittivity_zz": 4.811, "gap_ev": {"r2scan": 1.203, "hse06": 2.137, "dielectric_dependent_pbe0": 2.514, "dielectric_dependent_pbe0_with_vibrations": 2.275}, "cations": {"Hf": {"anions_around": 5.571, "median_bond_angstrom": 2.071}, "Zn": {"anions_around": 3.714, "median_bond_angstrom": 1.981}}, "largest_force_left_ev_angstrom": 0.098, "structure_from_learned_potential": {"lattice_angstrom": [[12.377, 0.0, 0.0], [0.0, 12.377, 0.0], [0.0, 0.0, 12.377]], "sites_fractional": [["Zn", 0.5922, 0.9434, 0.9895], ["Zn", 0.9021, 0.0589, 0.641], ["O", 0.5513, 0.949, 0.8383], ["O", 0.1054, 0.7127, 0.5276], ["Zn", 0.321, 0.4987, 0.1033], ["Zn", 0.2487, 0.2108, 0.5211], ["Zn", 0.6754, 0.9366, 0.1874], ["Zn", 0.4337, 0.0286, 0.1698], ["O", 0.3461, 0.391, 0.7964], ["O", 0.611, 0.8337, 0.6724], ["O", 0.9726, 0.1162, 0.2651], ["Zn", 0.8277, 0.1146, 0.3624], ["O", 0.1877, 0.5134, 0.6269], ["O", 0.2817, 0.9052, 0.3939], ["O", 0.0968, 0.1603, 0.9974], ["O", 0.4057, 0.1002, 0.3201], ["N", 0.7435, 0.3307, 0.6609], ["Zn", 0.7432, 0.767, 0.9954], ["Zn", 0.1853, 0.2811, 0.9437], ["Zn", 0.9009, 0.8528, 0.8092], ["Hf", 0.6672, 0.9968, 0.7275], ["O", 0.6354, 0.1004, 0.6094], ["Hf", 0.7425, 0.6385, 0.2432], ["O", 0.2363, 0.3428, 0.4284], ["Zn", 0.1708, 0.036, 0.0751], ["N", 0.7151, 0.1162, 0.8371], ["Zn", 0.0212, 0.62, 0.8228], ["Zn", 0.3371, 0.2589, 0.7189], ["O", 0.9606, 0.4177, 0.5113], ["Zn", 0.4062, 0.9981, 0.4361], ["Zn", 0.9814, 0.7177, 0.4105], ["N", 0.0306, 0.34, 0.25], ["O", 0.2574, 0.9779, 0.9199], ["Zn", 0.2811, 0.4656, 0.5219], ["Zn", 0.1504, 0.8394, 0.4405], ["Zn", 0.2984, 0.6612, 0.8601], ["Zn", 0.4809, 0.1185, 0.6265], ["O", 0.3721, 0.7148, 0.6026], ["Zn", 0.6449, 0.4237, 0.7352], ["Zn", 0.0803, 0.4329, 0.1328], ["Zn", 0.5768, 0.8051, 0.3433], ["Zn", 0.3268, 0.4184, 0.3164], ["Zn", 0.9782, 0.1052, 0.9126], ["O", 0.8335, 0.7174, 0.3503], ["Zn", 0.6932, 0.2398, 0.5369], ["Zn", 0.086, 0.2071, 0.7289], ["Zn", 0.7945, 0.227, 0.7592], ["O", 0.7317, 0.4816, 0.4648], ["O", 0.5471, 0.2761, 0.9831], ["N", 0.9233, 0.1172, 0.5046], ["Zn", 0.808, 0.3595, 0.122], ["O", 0.7584, 0.9211, 0.0289], ["N", 0.2942, 0.9602, 0.1662], ["Zn", 0.9206, 0.5845, 0.037], ["O", 0.1684, 0.1247, 0.4114], ["O", 0.3259, 0.2157, 0.9769], ["O", 0.0988, 0.337, 0.8251], ["Zn", 0.443, 0.5943, 0.6856], ["O", 0.612, 0.5391, 0.2862], ["Zn", 0.2019, 0.4506, 0.7727], ["Zn", 0.8973, 0.0009, 0.1592], ["Zn", 0.7292, 0.7389, 0.6987], ["Zn", 0.2217, 0.737, 0.6207], ["Zn", 0.473, 0.2346, 0.3328], ["O", 0.9423, 0.1654, 0.765], ["O", 0.4271, 0.7323, 0.3361], ["O", 0.6484, 0.5044, 0.8635], ["O", 0.7917, 0.65, 0.0894], ["O", 0.4502, 0.1544, 0.7834], ["Zn", 0.4169, 0.3432, 0.9267], ["O", 0.2759, 0.5423, 0.2401], ["Zn", 0.6514, 0.5786, 0.5506], ["O", 0.7875, 0.2662, 0.4032], ["Zn", 0.8492, 0.874, 0.3466], ["Zn", 0.5264, 0.7479, 0.12], ["O", 0.413, 0.3259, 0.2164], ["N", 0.7876, 0.9912, 0.2763], ["N", 0.6708, 0.315, 0.1765], ["Zn", 0.0277, 0.0426, 0.4122], ["O", 0.8882, 0.123, 0.0501], ["Hf", 0.6959, 0.3931, 0.3348], ["O", 0.0358, 0.5744, 0.3746], ["Zn", 0.1316, 0.2635, 0.3365], ["O", 0.4082, 0.2456, 0.5684], ["O", 0.1663, 0.7565, 0.2616], ["N", 0.4418, 0.6648, 0.8234], ["O", 0.0352, 0.7638, 0.7874], ["O", 0.4525, 0.4793, 0.0265], ["O", 0.4068, 0.9781, 0.5963], ["O", 0.5751, 0.6956, 0.489], ["Zn", 0.5802, 0.1823, 0.8706], ["O", 0.7901, 0.747, 0.8429], ["Zn", 0.9322, 0.2683, 0.4986], ["O", 0.1814, 0.174, 0.1884], ["Zn", 0.4884, 0.376, 0.5321], ["N", 0.2183, 0.1627, 0.6714], ["Zn", 0.7762, 0.0598, 0.9653], ["Zn", 0.5218, 0.5692, 0.9164], ["Zn", 0.2452, 0.0586, 0.291], ["O", 0.5835, 0.7765, 0.9779], ["O", 0.0058, 0.9641, 0.856], ["O", 0.4091, 0.4831, 0.4406], ["O", 0.2086, 0.7709, 0.947], ["Hf", 0.0144, 0.2086, 0.143], ["O", 0.3757, 0.7526, 0.1089], ["O", 0.9407, 0.3403, 0.0483], ["O", 0.1728, 0.5774, 0.8616], ["O", 0.5382, 0.4874, 0.6321], ["O", 0.2098, 0.8794, 0.6974], ["Zn", 0.6183, 0.1843, 0.114], ["Zn", 0.8247, 0.4484, 0.5886], ["O", 0.7665, 0.5948, 0.663], ["Hf", 0.4934, 0.8165, 0.5622], ["O", 0.5366, 0.9116, 0.4409], ["Zn", 0.4915, 0.5974, 0.3733], ["O", 0.8191, 0.477, 0.2508], ["Hf", 0.314, 0.8069, 0.2557], ["Zn", 0.1386, 0.6512, 0.0115], ["Zn", 0.3066, 0.8693, 0.0302], ["N", 0.0096, 0.8822, 0.3816], ["N", 0.0546, 0.5854, 0.113], ["N", 0.5713, 0.039, 0.1111], ["Zn", 0.3522, 0.0921, 0.8855], ["Zn", 0.953, 0.4447, 0.3371], ["Zn", 0.5462, 0.3863, 0.1127], ["N", 0.6443, 0.7743, 0.2132], ["Zn", 0.1302, 0.6032, 0.2513], ["N", 0.9179, 0.5317, 0.8866], ["Zn", 0.7824, 0.5752, 0.832], ["Zn", 0.2656, 0.017, 0.6574], ["Zn", 0.9743, 0.3922, 0.9021], ["O", 0.5765, 0.3041, 0.4205], ["Hf", 0.1385, 0.8784, 0.8402], ["Zn", 0.5141, 0.7991, 0.8351], ["O", 0.0421, 0.9455, 0.1062], ["Zn", 0.0743, 0.5398, 0.5229], ["Zn", 0.2989, 0.26, 0.1289], ["Zn", 0.0592, 0.8724, 0.2336], ["O", 0.818, 0.9418, 0.7016], ["O", 0.2156, 0.3867, 0.0612]]}, "structure_after_r2scan": {"lattice_angstrom": [[12.729, -0.104, 0.063], [-0.104, 12.103, 0.057], [0.063, 0.057, 11.832]], "sites_fractional": [["Zn", 0.5699, 0.9513, 0.989], ["Zn", 0.9156, 0.0197, 0.6602], ["O", 0.547, 0.9517, 0.8325], ["O", 0.0801, 0.6907, 0.5805], ["Zn", 0.3331, 0.5491, 0.093], ["Zn", 0.2385, 0.2109, 0.4997], ["Zn", 0.6907, 0.9302, 0.2014], ["Zn", 0.4657, 0.0051, 0.2004], ["O", 0.3666, 0.4104, 0.7812], ["O", 0.5968, 0.8187, 0.6711], ["O", 0.9647, 0.1471, 0.2506], ["Zn", 0.8499, 0.1106, 0.3687], ["O", 0.1914, 0.4911, 0.6187], ["O", 0.2817, 0.8204, 0.4272], ["O", 0.0644, 0.213, 0.0117], ["O", 0.4096, 0.0877, 0.3351], ["N", 0.7466, 0.3287, 0.6555], ["Zn", 0.7317, 0.7586, 0.0264], ["Zn", 0.1892, 0.3057, 0.9623], ["Zn", 0.8886, 0.8468, 0.8926], ["Hf", 0.6594, 0.9832, 0.7063], ["O", 0.6176, 0.0924, 0.5916], ["Hf", 0.7539, 0.6254, 0.2564], ["O", 0.2219, 0.3362, 0.3991], ["Zn", 0.1404, 0.0766, 0.0639], ["N", 0.7174, 0.0997, 0.8189], ["Zn", 0.0512, 0.6245, 0.8396], ["Zn", 0.345, 0.2751, 0.6991], ["O", 0.9531, 0.4164, 0.5139], ["Zn", 0.3772, 0.9584, 0.4278], ["Zn", 0.9871, 0.7106, 0.4365], ["N", 0.0425, 0.3554, 0.2231], ["O", 0.1953, 0.0415, 0.905], ["Zn", 0.2792, 0.4447, 0.5077], ["Zn", 0.1454, 0.8316, 0.5131], ["Zn", 0.3217, 0.6941, 0.8998], ["Zn", 0.4666, 0.1049, 0.606], ["O", 0.3623, 0.6798, 0.6179], ["Zn", 0.656, 0.4105, 0.7527], ["Zn", 0.1095, 0.4539, 0.1183], ["Zn", 0.5849, 0.7925, 0.3501], ["Zn", 0.3116, 0.4306, 0.2976], ["Zn", 0.969, 0.1258, 0.907], ["O", 0.8471, 0.7092, 0.3668], ["Zn", 0.685, 0.2334, 0.5381], ["Zn", 0.0947, 0.2332, 0.7276], ["Zn", 0.7997, 0.2198, 0.7536], ["O", 0.7194, 0.4953, 0.4528], ["O", 0.5747, 0.2791, 0.9469], ["N", 0.9338, 0.1089, 0.5287], ["Zn", 0.7176, 0.3815, 0.0139], ["O", 0.8114, 0.9047, 0.0239], ["N", 0.3376, 0.9178, 0.2035], ["Zn", 0.9162, 0.5466, 0.0295], ["O", 0.1723, 0.1018, 0.3957], ["O", 0.3304, 0.2385, 0.9646], ["O", 0.1204, 0.3596, 0.8312], ["Zn", 0.4323, 0.558, 0.7128], ["O", 0.6148, 0.523, 0.2669], ["Zn", 0.2222, 0.4673, 0.7831], ["Zn", 0.9057, 0.0052, 0.1525], ["Zn", 0.7584, 0.7608, 0.6854], ["Zn", 0.2163, 0.6612, 0.648], ["Zn", 0.4568, 0.2336, 0.3661], ["O", 0.9512, 0.2359, 0.7858], ["O", 0.4538, 0.7037, 0.2844], ["O", 0.6763, 0.4911, 0.8925], ["O", 0.798, 0.6302, 0.0946], ["O", 0.4394, 0.1548, 0.7672], ["Zn", 0.4391, 0.3539, 0.9257], ["O", 0.2672, 0.5782, 0.2571], ["Zn", 0.6433, 0.5797, 0.5634], ["O", 0.7967, 0.2571, 0.409], ["Zn", 0.8667, 0.8651, 0.3558], ["Zn", 0.5198, 0.7307, 0.1326], ["O", 0.4172, 0.3291, 0.2362], ["N", 0.808, 0.984, 0.283], ["N", 0.6703, 0.3223, 0.1632], ["Zn", 0.0397, 0.0322, 0.4458], ["O", 0.8699, 0.1251, 0.0357], ["Hf", 0.7126, 0.3767, 0.328], ["O", 0.049, 0.5769, 0.3796], ["Zn", 0.1213, 0.2349, 0.2908], ["O", 0.4061, 0.242, 0.5398], ["O", 0.1624, 0.7708, 0.1952], ["N", 0.455, 0.6532, 0.8393], ["O", 0.0274, 0.7844, 0.8902], ["O", 0.466, 0.4785, 0.0387], ["O", 0.3861, 0.9627, 0.5987], ["O", 0.555, 0.6808, 0.4874], ["Zn", 0.5759, 0.1628, 0.8428], ["O", 0.7724, 0.7481, 0.8526], ["Zn", 0.9263, 0.2635, 0.5248], ["O", 0.2184, 0.1614, 0.1732], ["Zn", 0.5028, 0.3794, 0.5317], ["N", 0.2194, 0.18, 0.6634], ["Zn", 0.7662, 0.0392, 0.9563], ["Zn", 0.5467, 0.5661, 0.9268], ["Zn", 0.2633, 0.0452, 0.2731], ["O", 0.5825, 0.7891, 0.9941], ["O", 0.9786, 0.9908, 0.8139], ["O", 0.4095, 0.4701, 0.4358], ["O", 0.2266, 0.8206, 0.9343], ["Hf", 0.9492, 0.2588, 0.1218], ["O", 0.3605, 0.7077, 0.0792], ["O", 0.8738, 0.37, 0.0195], ["O", 0.2007, 0.6238, 0.8141], ["O", 0.5486, 0.474, 0.6504], ["O", 0.1665, 0.8986, 0.6738], ["Zn", 0.6185, 0.1887, 0.1081], ["Zn", 0.8151, 0.46, 0.5781], ["O", 0.7659, 0.6061, 0.6576], ["Hf", 0.4706, 0.7947, 0.5735], ["O", 0.5123, 0.8899, 0.4409], ["Zn", 0.5037, 0.576, 0.3679], ["O", 0.8324, 0.4732, 0.2654], ["Hf", 0.3055, 0.7503, 0.2746], ["Zn", 0.1044, 0.737, 0.0338], ["Zn", 0.2944, 0.8661, 0.0636], ["N", 0.0291, 0.874, 0.4048], ["N", 0.0552, 0.5949, 0.0834], ["N", 0.5927, 0.0348, 0.1192], ["Zn", 0.3218, 0.1163, 0.8624], ["Zn", 0.9682, 0.4437, 0.3335], ["Zn", 0.5413, 0.4104, 0.1617], ["N", 0.6606, 0.7673, 0.2158], ["Zn", 0.1059, 0.6189, 0.2372], ["N", 0.9324, 0.536, 0.858], ["Zn", 0.7971, 0.5883, 0.8271], ["Zn", 0.2547, 0.0278, 0.6457], ["Zn", 0.9609, 0.3846, 0.8565], ["O", 0.5869, 0.2989, 0.4216], ["Hf", 0.1222, 0.9104, 0.833], ["Zn", 0.5357, 0.7859, 0.8334], ["O", 0.0499, 0.9538, 0.106], ["Zn", 0.0637, 0.5262, 0.5397], ["Zn", 0.3241, 0.2682, 0.1273], ["Zn", 0.0744, 0.8898, 0.2502], ["O", 0.7978, 0.9145, 0.6665], ["O", 0.2498, 0.413, 0.0739]]}, "run_times": ["r²SCAN and HSE06 on the channel's crystal in our DFT code (8 atoms): 44 s on 16 vCPUs (Intel Xeon).", "melt, quench and vibrations of the glass with PET-MAD, 6 runs (140 atoms): 2,527 to 3,465 s each on 4 vCPUs (AMD EPYC).", "r²SCAN relaxation of the glass in our DFT code, 6 runs (140 atoms): 494 to 1,724 s each on 16 vCPUs (AMD EPYC, Intel Xeon).", "levels of the glass in our DFT code, once with HSE06 and twice with dielectric-dependent PBE0, 6 runs (140 atoms): 813 to 2,065 s each on 16 vCPUs (AMD EPYC, Intel Xeon).", "melt and quench of the insulator on the channel with PET-MAD, 10 runs (273 atoms): 650 to 1,771 s each on 16 vCPUs (AMD EPYC, Intel Xeon).", "r²SCAN relaxation of the stack in our DFT code, 10 runs (273 atoms): 376 to 1,138 s each on 16 vCPUs (Intel Xeon)."]}